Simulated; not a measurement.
{"material": "amorphous SiO₂/largely crystalline HfO₂ with an oxide layer of 75% V and 25% Dy", "family": "dipole layers between amorphous silica and largely crystalline hafnia", "design": {"dopant": "V", "codopant": "Dy", "share": 25}, "added_cations_1e14_per_cm2": {"Dy": 1.81, "V": 5.44}, "method": "Learned potentials made this structure. NEP89 quenched the two films, and PET-MAD relaxed them, and then, with every mass set to 25 u, melted the middle of the stack at 5000 K, held it at 3200 K for 4.5 ps, cooled it to 1400 K in 9 ps and then to 100 K, and relaxed it. r²SCAN in our DFT code at 500 eV (PAW, Γ point, dipole correction) then relaxed it for up to 12 steps, towards 0.12 eV/Å. Atoms tagged 0 stayed where the potentials put them, and those tagged 2 moved as one body. The undoped stacks' and crystalline oxides' values were calculated beforehand in our DFT code, with the same PAW files. A threshold shift is the vacuum step of a blank, which is the same stack with a layer of HfO₂, less this stack's. The learned potential is poor for open 4f shells, so it melted Y in place of Dy, and only the DFT relaxation tells the two apart. There Dy is trivalent, with its 4f electrons held in the core, so their levels are left out of the gap.", "check_against_measurements": "This method missed its check: for six elements, differences between mean shifts were 0.32 V off, where 0.25 was allowed and predicting no change gives 0.44. That supports a large change's direction, and not its size. The other quantities are unchecked. Measured with Dy alone, in other stacks: about −0.25 V from a 1 nm cap, of which an unknown share reached the interface (Van Elshocht et al., Journal of Vacuum Science and Technology B 27, 209, 2009). No measured shift was compared for V.", "limits": "There is no silicon channel, gate metal or fixed charge, and the layer was put at the interface by hand. The potentials have no explicit long-range electrostatics. PET-MAD's energies favour large dipoles more than r²SCAN's do, so it probably exaggerates differences between layers. The slab's free faces can set its gap. The melt's height is fixed by an assumed volume for each oxide, which the added thickness mostly repeats.", "note": "This is one small glass. Its step scatters from glass to glass by 0.6 to 1.2 V, depending on the layer, so only the mean of many is a prediction. A state's shares are as our DFT code divides it among the atoms, and another division would give other shares.", "caution": "Some of these results are doubtful; see the notes after them.", "zero_of_the_shifts": "The blank only adds HfO₂ to HfO₂, which should shift nothing, yet its vacuum step lies 0.26 ± 0.05 V from that of the stack with no layer, for an unknown cause. So the zero of these shifts is unsure by about that much, and those from the blank were mostly more negative than the measured ones. This layer's mean shift is negative from the blank and positive from the stack with no layer, so the calculation doesn't show which way it moves a threshold.", "threshold_shift_of_all_cells_V": {"mean": -0.246, "standard_error": 0.07, "cells": 124, "mean_from_the_stack_with_no_layer": 0.017}, "r2SCAN": {"vacuum_step_hafnia_less_silica_eV": -1.751, "slab_gap_eV": 1.791, "highest_filled_state_shares": {"O": 0.96, "Si": 0.01, "Hf": 0.0, "V": 0.02, "Dy": 0.01}, "lowest_empty_state_shares": {"O": 0.26, "Si": 0.0, "Hf": 0.03, "V": 0.71, "Dy": 0.0}, "threshold_shift_V": -0.252, "largest_force_left_eV_per_angstrom": 0.085, "dopants": {"Dy": {"effective_coordination_number": 5.42, "oxygen_bond_angstrom": 2.278, "share_of_its_oxygens_on_Si": 0.33, "share_of_its_oxygens_on_Hf": 0.33}, "V": {"effective_coordination_number": 4.19, "oxygen_bond_angstrom": 1.739, "share_of_its_oxygens_on_Si": 0.16, "share_of_its_oxygens_on_Hf": 0.6}}, "Si_O_Si_bridges": 43, "oxygens_on_one_Si": 10, "O_O_bonds": 0}, "structure_from_the_learned_potentials": {"cell_angstrom": [10.5, 10.5, 31.0], "elements": "O O Si O Si Si Si O O O O Si O O O O O O O Si O Si O Si O Si Si O O Si O Si O O O O O Si O O Si O Si Si O O Si O O O O Si Si O O O Si O Si O O O O O O O O Si O Si Si O Hf O O Hf O Hf O O Hf O Hf O O O O O Hf Hf O O Hf O O O O Hf O O Hf O O O O O O O Hf Hf O O O O Hf O Hf O Hf Hf O O Hf Hf Hf O O Hf O O Hf O Hf O O O O Hf O Hf O O O O V V V O Dy O O Dy O O O O O O V V V O O O O O O O O O", "tags": "01110001101101101001010101101101101111000100010111111011000110001001110122111111122221211221121121211211112212212122222112221121222221112211212111111111111111111111111111", "positions_angstrom": [[1.367, 3.552, 9.494], [10.228, 5.462, 16.358], [6.807, 4.951, 10.048], [5.042, 4.144, 13.0], [2.68, 0.043, 7.699], [1.785, 3.06, 7.998], [7.221, 2.867, 6.383], [4.286, 9.295, 13.426], [0.032, 7.674, 11.782], [1.906, 1.447, 7.931], [6.094, 10.31, 11.714], [3.755, 7.918, 12.718], [5.672, 4.278, 9.086], [8.673, 4.234, 14.906], [4.704, 6.733, 13.17], [3.459, 10.0, 9.045], [3.547, 2.955, 14.966], [0.466, 3.497, 7.073], [2.461, 7.602, 9.025], [2.015, 2.427, 15.07], [6.526, 1.433, 5.982], [0.936, 6.557, 12.508], [8.234, 2.994, 7.735], [7.533, 10.37, 10.916], [9.153, 5.465, 7.005], [5.743, 5.605, 12.679], [1.884, 0.986, 12.416], [6.089, 9.77, 7.216], [8.089, 1.364, 10.707], [4.722, 0.133, 12.572], [8.081, 5.749, 9.324], [10.382, 9.232, 11.305], [9.855, 3.361, 11.165], [5.876, 3.805, 6.596], [6.614, 7.998, 16.032], [0.094, 6.039, 13.848], [5.952, 5.871, 11.072], [0.922, 3.679, 11.044], [10.291, 7.312, 8.318], [7.688, 7.738, 7.794], [4.943, 3.433, 7.907], [3.306, 0.48, 11.806], [8.811, 6.591, 8.126], [9.366, 3.856, 6.853], [3.839, 0.305, 6.552], [3.822, 8.273, 11.144], [5.399, 0.698, 6.948], [1.676, 2.492, 11.842], [8.341, 2.268, 13.085], [7.119, 5.822, 13.427], [2.251, 7.366, 12.993], [0.759, 5.176, 15.082], [8.428, 2.71, 11.516], [5.242, 8.067, 9.006], [7.368, 3.797, 11.022], [0.978, 3.63, 14.68], [3.756, 8.474, 9.577], [8.5, 3.417, 5.464], [6.584, 8.789, 8.383], [4.991, 1.498, 13.364], [1.22, 5.197, 11.628], [1.533, 9.385, 7.403], [3.312, 3.668, 7.696], [7.314, 9.8, 9.432], [6.229, 2.941, 15.048], [0.505, 9.265, 9.796], [5.182, 1.82, 8.138], [5.933, 4.909, 17.145], [0.728, 10.39, 12.086], [4.914, 2.943, 14.072], [1.046, 8.33, 8.582], [8.793, 9.521, 11.51], [8.545, 9.637, 24.002], [5.047, 0.572, 25.529], [5.112, 6.82, 21.706], [1.415, 0.097, 20.239], [1.645, 9.422, 21.872], [5.066, 5.383, 20.332], [8.47, 6.814, 21.672], [5.075, 9.298, 21.839], [10.374, 2.725, 21.342], [10.292, 5.505, 23.721], [1.541, 4.386, 24.006], [3.295, 0.249, 23.718], [3.293, 5.496, 23.711], [6.177, 3.416, 17.621], [10.295, 0.254, 23.71], [8.542, 9.413, 21.926], [1.743, 5.484, 20.251], [6.795, 6.972, 25.103], [1.543, 0.571, 25.53], [7.12, 1.333, 19.568], [3.335, 6.052, 16.994], [1.54, 3.013, 25.48], [4.891, 1.533, 21.261], [0.767, 3.664, 19.274], [5.04, 3.014, 25.484], [7.175, 7.822, 18.052], [3.293, 2.97, 23.524], [10.348, 9.273, 19.978], [6.636, 2.445, 21.325], [8.542, 5.825, 25.536], [3.366, 6.678, 19.937], [1.567, 1.57, 21.652], [1.577, 6.941, 21.664], [2.868, 4.022, 17.612], [10.294, 8.228, 23.523], [6.794, 8.226, 23.52], [6.758, 8.088, 21.42], [10.295, 6.975, 25.108], [5.044, 5.823, 25.525], [5.025, 4.003, 21.942], [10.295, 2.978, 23.522], [8.953, 4.293, 21.678], [3.295, 6.97, 25.099], [3.294, 8.222, 23.515], [10.296, 1.721, 25.104], [6.796, 0.253, 23.712], [6.795, 1.719, 25.108], [3.345, 2.685, 21.452], [4.996, 5.645, 18.308], [8.545, 0.571, 25.53], [1.544, 9.636, 24.002], [3.294, 1.719, 25.108], [10.262, 7.886, 21.449], [3.302, 8.1, 17.003], [8.544, 8.266, 25.476], [3.403, 8.131, 21.392], [5.043, 8.264, 25.473], [8.546, 3.013, 25.478], [5.044, 4.382, 24.005], [6.795, 5.501, 23.714], [8.544, 4.388, 24.008], [1.367, 6.169, 18.227], [6.881, 4.208, 20.345], [2.603, 1.659, 19.248], [1.546, 8.265, 25.474], [5.046, 9.636, 24.002], [1.408, 4.147, 21.842], [8.611, 0.133, 20.224], [1.546, 5.824, 25.532], [10.276, 1.29, 19.808], [6.789, 2.974, 23.527], [10.219, 6.231, 20.104], [7.988, 2.768, 14.76], [8.345, 5.38, 20.409], [1.901, 2.826, 18.183], [8.485, 1.869, 16.07], [6.558, 1.372, 17.292], [5.314, 8.382, 18.698], [4.875, 5.29, 15.951], [8.228, 6.46, 15.011], [2.972, 9.402, 19.608], [4.551, 0.133, 17.445], [6.938, 6.552, 19.828], [8.774, 8.676, 14.745], [8.893, 4.835, 18.824], [3.371, 4.175, 20.123], [7.556, 9.418, 15.653], [3.995, 9.218, 18.109], [10.112, 5.988, 18.071], [7.496, 8.985, 19.753], [7.844, 9.77, 17.375], [8.553, 1.66, 21.674], [9.285, 7.415, 17.891], [6.639, 0.185, 15.136], [1.557, 2.02, 16.622], [2.149, 5.839, 15.461], [1.86, 1.183, 14.046], [7.262, 5.858, 17.037]]}, "structure_after_r2SCAN": {"cell_angstrom": [10.5, 10.5, 31.0], "elements": "O O Si O Si Si Si O O O O Si O O O O O O O Si O Si O Si O Si Si O O Si O Si O O O O O Si O O Si O Si Si O O Si O O O O Si Si O O O Si O Si O O O O O O O O Si O Si Si O Hf O O Hf O Hf O O Hf O Hf O O O O O Hf Hf O O Hf O O O O Hf O O Hf O O O O O O O Hf Hf O O O O Hf O Hf O Hf Hf O O Hf Hf Hf O O Hf O O Hf O Hf O O O O Hf O Hf O O O O V V V O Dy O O Dy O O O O O O V V V O O O O O O O O O", "tags": "01110001101101101001010101101101101111000100010111111011000110001001110122111111122221211221121121211211112212212122222112221121222221112211212111111111111111111111111111", "positions_angstrom": [[1.367, 3.552, 9.494], [10.943, 5.447, 16.444], [6.832, 4.928, 10.034], [5.449, 4.228, 13.138], [2.68, 0.043, 7.699], [1.785, 3.06, 7.998], [7.221, 2.867, 6.383], [4.45, 9.375, 13.412], [0.218, 7.705, 11.86], [1.906, 1.447, 7.931], [6.253, 10.331, 11.705], [3.969, 7.976, 12.718], [5.672, 4.278, 9.086], [8.983, 4.33, 14.862], [4.961, 6.829, 13.196], [3.459, 10.0, 9.045], [3.949, 2.96, 14.988], [0.466, 3.497, 7.073], [2.461, 7.602, 9.025], [2.416, 2.449, 15.091], [6.526, 1.433, 5.982], [1.178, 6.594, 12.522], [8.234, 2.994, 7.735], [7.668, 10.374, 10.884], [9.153, 5.465, 7.005], [6.03, 5.713, 12.718], [2.046, 1.031, 12.435], [6.089, 9.77, 7.216], [8.273, 1.355, 10.66], [4.908, 0.205, 12.557], [8.081, 5.749, 9.324], [10.512, 9.253, 11.347], [9.921, 3.493, 11.149], [5.876, 3.805, 6.596], [7.395, 8.099, 16.042], [0.516, 6.074, 13.96], [6.048, 5.867, 11.089], [1.003, 3.721, 11.052], [10.291, 7.312, 8.318], [7.688, 7.738, 7.794], [4.943, 3.433, 7.907], [3.492, 0.607, 11.814], [8.811, 6.591, 8.126], [9.366, 3.856, 6.853], [3.839, 0.305, 6.552], [3.903, 8.324, 11.146], [5.399, 0.698, 6.948], [1.719, 2.517, 11.864], [8.533, 2.327, 13.023], [7.457, 6.056, 13.317], [2.49, 7.384, 13.013], [1.366, 5.236, 15.108], [8.542, 2.733, 11.443], [5.242, 8.067, 9.006], [7.404, 3.743, 10.966], [1.436, 3.684, 14.688], [3.756, 8.474, 9.577], [8.5, 3.417, 5.464], [6.584, 8.789, 8.383], [5.301, 1.55, 13.328], [1.374, 5.228, 11.63], [1.533, 9.385, 7.403], [3.312, 3.668, 7.696], [7.314, 9.8, 9.432], [6.629, 2.831, 15.086], [0.505, 9.265, 9.796], [5.182, 1.82, 8.138], [6.797, 5.011, 17.14], [0.916, 10.395, 12.107], [5.318, 2.952, 14.111], [1.046, 8.33, 8.582], [8.917, 9.526, 11.51], [9.579, 9.708, 24.008], [6.081, 0.644, 25.536], [6.123, 6.904, 21.686], [2.42, 0.167, 20.23], [2.666, 9.512, 21.88], [6.038, 5.469, 20.301], [9.452, 6.892, 21.696], [6.088, 9.386, 21.84], [11.391, 2.804, 21.349], [11.327, 5.576, 23.727], [2.575, 4.457, 24.012], [4.329, 0.32, 23.724], [4.328, 5.567, 23.718], [7.094, 3.519, 17.589], [11.329, 0.325, 23.716], [9.562, 9.488, 21.922], [2.712, 5.561, 20.27], [7.829, 7.043, 25.109], [2.577, 0.642, 25.537], [8.126, 1.432, 19.553], [4.137, 6.024, 16.866], [2.575, 3.084, 25.487], [5.909, 1.645, 21.213], [1.69, 3.728, 19.405], [6.074, 3.086, 25.491], [8.13, 7.943, 18.02], [4.327, 3.042, 23.53], [11.362, 9.349, 19.984], [7.658, 2.552, 21.316], [9.576, 5.896, 25.543], [4.329, 6.748, 19.987], [2.601, 1.661, 21.616], [2.557, 7.026, 21.681], [3.662, 4.017, 17.576], [11.328, 8.299, 23.53], [7.828, 8.297, 23.526], [7.746, 8.186, 21.408], [11.329, 7.046, 25.115], [6.078, 5.894, 25.532], [6.032, 4.101, 21.938], [11.329, 3.049, 23.529], [9.934, 4.359, 21.688], [4.329, 7.041, 25.105], [4.328, 8.293, 23.522], [11.33, 1.792, 25.11], [7.83, 0.324, 23.719], [7.829, 1.79, 25.114], [4.366, 2.791, 21.467], [5.807, 5.697, 18.272], [9.58, 0.642, 25.536], [2.578, 9.707, 24.008], [4.329, 1.79, 25.115], [11.262, 7.981, 21.461], [4.229, 8.06, 17.017], [9.578, 8.338, 25.482], [4.401, 8.2, 21.408], [6.078, 8.335, 25.48], [9.58, 3.084, 25.484], [6.078, 4.453, 24.012], [7.829, 5.572, 23.72], [9.579, 4.459, 24.014], [2.279, 6.196, 18.218], [7.867, 4.306, 20.338], [3.509, 1.691, 19.12], [2.581, 8.336, 25.481], [6.08, 9.707, 24.008], [2.432, 4.236, 21.872], [9.617, 0.224, 20.227], [2.58, 5.895, 25.538], [11.279, 1.365, 19.809], [7.823, 3.045, 23.533], [11.172, 6.329, 20.134], [8.375, 2.822, 14.709], [9.324, 5.496, 20.454], [2.672, 2.86, 18.19], [9.071, 1.909, 15.914], [7.363, 1.429, 17.368], [6.272, 8.408, 18.743], [5.745, 5.326, 15.902], [8.728, 6.559, 14.852], [3.947, 9.435, 19.604], [5.442, 0.12, 17.455], [7.922, 6.642, 19.816], [9.402, 8.747, 14.553], [9.837, 4.955, 18.844], [4.349, 4.24, 20.105], [8.29, 9.525, 15.564], [4.932, 9.186, 18.11], [11.009, 6.098, 18.087], [8.494, 9.09, 19.734], [8.689, 9.881, 17.275], [9.56, 1.734, 21.673], [10.235, 7.554, 17.893], [7.267, 0.195, 15.055], [2.086, 2.096, 16.681], [2.812, 5.835, 15.416], [2.135, 1.222, 14.071], [8.097, 5.999, 17.038]]}, "notes_on_the_results": {"known_limit": "Where our DFT code holds a lanthanide's 4f shell in the core, it uses pslibrary's PAW files with an added f projector. That projector was set by agreement with VASP, so a repeat in VASP isn't wholly independent. "}, "run_times": ["melt and quench of 2 cells with the learned potential PET-MAD, 64 runs (170 atoms): 2,067 to 5,485 s each on 4 vCPUs (AMD EPYC, Intel Xeon).", "r²SCAN relaxation in our DFT code, 127 runs (170 atoms): 118 to 1,572 s each on 16 vCPUs (AMD EPYC, Intel Xeon).", "HSE06 single point in our DFT code, 4 runs (170 atoms): 917 to 1,765 s each on 16 vCPUs (AMD EPYC, Intel Xeon)."]}